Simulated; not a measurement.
{"material": "amorphous Be₀.₉Ca₀.₁O₁ on 4H-SiC", "family": "amorphous insulators on GaN and silicon carbide", "design": {"channel": "4H-SiC", "host": "Be", "guest": "Ca", "share": 0.1, "nitrogen": 0}, "what": "one periodic stack of amorphous Be₀.₉Ca₀.₁O₁ and 4H-SiC(0001), with two interfaces", "formula": "Be62Ca7C120H24O81Si120", "method": "Quenched from the melt with the learned potential PET-MAD, and partly relaxed in r²SCAN with the channel's inner planes held. The barriers use this stack's line-up, HSE06 edges for the channel, and dielectric-dependent PBE0 edges for the vibrating glass. The channel is two mirrored halves, whose backs are capped with hydrogen and face each other across a gap.", "check_against_measurements": {"summary": "Barriers for holes were compared with 18 photoemission values from three groups, mostly of simple oxides on GaN. A change of insulator within one group's values was 0.63 eV off, against 1.03 eV for predicting no change, but among the metal oxides alone it was hardly better than predicting no change. Barriers for electrons failed the same check (1.6 eV off, no better than no change), and oxynitrides, the interface's own dipole and the other properties are unchecked.", "properties": {"barrier for holes": {"bar": "missed, with an error in a change of 0.63 eV, where 0.5 was allowed and predicting no change gives 1.03", "least_change_taken_as_resolved": "0.65 eV"}}, "failed": {"barrier for electrons": "an error in a change of 1.63 eV, against a bar of 0.50 and 1.60 for predicting no change"}}, "known_limit": "Against 12 measured cases on GaN and SiC, ten of this method's conduction edges were within about 0.8 eV, as often high as low. MgO's was about 3 eV too low, and that of an oxide of Al and Ti 1.5 eV too high. So a change in the barrier for electrons between insulators was no better than predicting none.", "caveats": ["By our own rule, a cell is partly crystallised if its cations' strongest Bragg peak is over half a perfect crystal's. Glassy ones have 0.15 to 0.4 of it, and some lie between.", "The hybrid's gaps of these glasses can miss those of real films by about 2 eV either way. Silica's is 9.9 eV against a measured 8.9 (Afanas'ev and Stesmans, 2000), and MgO's barriers on GaN are 2.3 eV for holes and 0.1 for electrons, against a measured 1.2 and 2.8 (Supardan and colleagues, 2019)."], "quench_ps": 14.4, "partly_crystallised": false, "strongest_bragg_peak_of_the_cations": 0.138, "barriers_ev": {"electrons": 1.902, "holes": 2.693}, "r2scan_gap_at_one_k_point_ev": 2.333, "largest_force_left_ev_angstrom": 0.082, "structure_from_learned_potential": {"lattice_angstrom": [[9.228, 5.328, 0.0], [-9.228, 5.328, 0.0], [0.0, 0.0, 45.497]], "sites_fractional": [["Si", 0.9958, 0.4952, 0.6059], ["Si", 0.1638, 0.8281, 0.603], ["Si", 0.0069, 0.0024, 0.6022], ["Si", 0.1666, 0.3367, 0.6017], ["Si", 0.3355, 0.6658, 0.6006], ["Si", 0.3331, 0.1689, 0.6016], ["Si", 0.4967, 0.4971, 0.6], ["Si", 0.6654, 0.8304, 0.6007], ["Si", 0.5036, 0.9965, 0.603], ["Si", 0.6633, 0.3358, 0.602], ["Si", 0.8353, 0.6738, 0.6014], ["Si", 0.8291, 0.1658, 0.6047], ["C", 0.1648, 0.6624, 0.5899], ["C", 0.3339, 0.9982, 0.5907], ["C", 0.1673, 0.1694, 0.5881], ["C", 0.3321, 0.4997, 0.5868], ["C", 0.5007, 0.8329, 0.5872], ["C", 0.4979, 0.332, 0.587], ["C", 0.6652, 0.6645, 0.5876], ["C", 0.8352, 0.0001, 0.5902], ["C", 0.6651, 0.1673, 0.5892], ["C", 0.8338, 0.5028, 0.5899], ["C", 0.0033, 0.8357, 0.5875], ["C", 0.9964, 0.3309, 0.5898], ["Si", 0.1655, 0.6653, 0.5476], ["Si", 0.3336, 0.9996, 0.5477], ["Si", 0.1665, 0.1672, 0.5468], ["Si", 0.3328, 0.4998, 0.5461], ["Si", 0.5, 0.8334, 0.5463], ["Si", 0.4996, 0.3329, 0.5462], ["Si", 0.6664, 0.6662, 0.5464], ["Si", 0.8341, 0.0006, 0.5476], ["Si", 0.6664, 0.1667, 0.5474], ["Si", 0.8339, 0.5005, 0.5477], ["Si", 0.0008, 0.8338, 0.5466], ["Si", 0.9989, 0.3329, 0.5478], ["C", 0.1667, 0.5, 0.5333], ["C", 0.3333, 0.8333, 0.5333], ["C", 0.1667, 1.0, 0.5333], ["C", 0.3333, 0.3333, 0.5333], ["C", 0.5, 0.6667, 0.5333], ["C", 0.5, 0.1667, 0.5333], ["C", 0.6667, 0.5, 0.5333], ["C", 0.8333, 0.8333, 0.5333], ["C", 0.6667, 1.0, 0.5333], ["C", 0.8333, 0.3333, 0.5333], ["C", 0.0, 0.6667, 0.5333], ["C", 0.0, 0.1667, 0.5333], ["Si", 0.1667, 0.5, 0.4917], ["Si", 0.3333, 0.8333, 0.4917], ["Si", 0.1667, 1.0, 0.4917], ["Si", 0.3333, 0.3333, 0.4917], ["Si", 0.5, 0.6667, 0.4917], ["Si", 0.5, 0.1667, 0.4917], ["Si", 0.6667, 0.5, 0.4917], ["Si", 0.8333, 0.8333, 0.4917], ["Si", 0.6667, 1.0, 0.4917], ["Si", 0.8333, 0.3333, 0.4917], ["Si", 0.0, 0.6667, 0.4917], ["Si", 0.0, 0.1667, 0.4917], ["C", 0.1667, 0.6667, 0.4778], ["C", 0.3333, 0.0, 0.4778], ["C", 0.1667, 0.1667, 0.4778], ["C", 0.3333, 0.5, 0.4778], ["C", 0.5, 0.8333, 0.4778], ["C", 0.5, 0.3333, 0.4778], ["C", 0.6667, 0.6667, 0.4778], ["C", 0.8333, 0.0, 0.4778], ["C", 0.6667, 0.1667, 0.4778], ["C", 0.8333, 0.5, 0.4778], ["C", 0.0, 0.8333, 0.4778], ["C", 0.0, 0.3333, 0.4778], ["Si", 0.1667, 0.6667, 0.4363], ["Si", 0.3333, 0.0, 0.4363], ["Si", 0.1667, 0.1667, 0.4363], ["Si", 0.3333, 0.5, 0.4363], ["Si", 0.5, 0.8333, 0.4363], ["Si", 0.5, 0.3333, 0.4363], ["Si", 0.6667, 0.6667, 0.4363], ["Si", 0.8333, 0.0, 0.4363], ["Si", 0.6667, 0.1667, 0.4363], ["Si", 0.8333, 0.5, 0.4363], ["Si", 0.0, 0.8333, 0.4363], ["Si", 0.0, 0.3333, 0.4363], ["C", 1.0, 0.5, 0.4226], ["C", 0.1667, 0.8333, 0.4226], ["C", 0.0, 0.0, 0.4226], ["C", 0.1667, 0.3333, 0.4226], ["C", 0.3333, 0.6667, 0.4226], ["C", 0.3333, 0.1667, 0.4226], ["C", 0.5, 0.5, 0.4226], ["C", 0.6667, 0.8333, 0.4226], ["C", 0.5, 1.0, 0.4226], ["C", 0.6667, 0.3333, 0.4226], ["C", 0.8333, 0.6667, 0.4226], ["C", 0.8333, 0.1667, 0.4226], ["Si", 1.0, 0.5, 0.381], ["Si", 0.1667, 0.8333, 0.381], ["Si", 0.0, 0.0, 0.381], ["Si", 0.1667, 0.3333, 0.381], ["Si", 0.3333, 0.6667, 0.381], ["Si", 0.3333, 0.1667, 0.381], ["Si", 0.5, 0.5, 0.381], ["Si", 0.6667, 0.8333, 0.381], ["Si", 0.5, 1.0, 0.381], ["Si", 0.6667, 0.3333, 0.381], ["Si", 0.8333, 0.6667, 0.381], ["Si", 0.8333, 0.1667, 0.381], ["C", 0.1667, 0.6667, 0.3671], ["C", 0.3333, 0.0, 0.3671], ["C", 0.1667, 0.1667, 0.3671], ["C", 0.3333, 0.5, 0.3671], ["C", 0.5, 0.8333, 0.3671], ["C", 0.5, 0.3333, 0.3671], ["C", 0.6667, 0.6667, 0.3671], ["C", 0.8333, 0.0, 0.3671], ["C", 0.6667, 0.1667, 0.3671], ["C", 0.8333, 0.5, 0.3671], ["C", 0.0, 0.8333, 0.3671], ["C", 0.0, 0.3333, 0.3671], ["H", 0.1667, 0.6667, 0.3436], ["H", 0.3333, 0.0, 0.3436], ["H", 0.1667, 0.1667, 0.3436], ["H", 0.3333, 0.5, 0.3436], ["H", 0.5, 0.8333, 0.3436], ["H", 0.5, 0.3333, 0.3436], ["H", 0.6667, 0.6667, 0.3436], ["H", 0.8333, 0.0, 0.3436], ["H", 0.6667, 0.1667, 0.3436], ["H", 0.8333, 0.5, 0.3436], ["H", 0.0, 0.8333, 0.3436], ["H", 0.0, 0.3333, 0.3436], ["Si", 0.0047, 0.5042, 0.0003], ["Si", 0.1703, 0.8424, 0.9987], ["Si", 0.0025, 0.003, 0.999], ["Si", 0.1672, 0.3374, 0.9983], ["Si", 0.334, 0.6713, 0.9977], ["Si", 0.3359, 0.1723, 0.0012], ["Si", 0.5024, 0.5045, 0.008], ["Si", 0.6676, 0.836, 0.9989], ["Si", 0.498, 0.0004, 0.9995], ["Si", 0.6713, 0.3344, 0.9995], ["Si", 0.8311, 0.6623, 0.9987], ["Si", 0.8357, 0.1695, 0.9968], ["C", 0.1703, 0.6742, 0.0132], ["C", 0.3349, 0.005, 0.0144], ["C", 0.1682, 0.1718, 0.0137], ["C", 0.3339, 0.5034, 0.0132], ["C", 0.5, 0.8344, 0.013], ["C", 0.5043, 0.3373, 0.0139], ["C", 0.6695, 0.6704, 0.0143], ["C", 0.8353, 0.0028, 0.0125], ["C", 0.6673, 0.1664, 0.0127], ["C", 0.8355, 0.5002, 0.014], ["C", 0.999, 0.8333, 0.0123], ["C", 0.0014, 0.3349, 0.0133], ["Si", 0.1676, 0.6689, 0.0548], ["Si", 0.3331, 0.0001, 0.0554], ["Si", 0.166, 0.1673, 0.0551], ["Si", 0.3323, 0.5006, 0.0558], ["Si", 0.4997, 0.8337, 0.0547], ["Si", 0.5008, 0.3332, 0.0562], ["Si", 0.6681, 0.6682, 0.0561], ["Si", 0.8339, 0.0012, 0.0544], ["Si", 0.6675, 0.1665, 0.0546], ["Si", 0.8344, 0.5, 0.0552], ["Si", 0.0, 0.833, 0.0545], ["Si", 0.9996, 0.3326, 0.0547], ["C", 0.1667, 0.5, 0.0691], ["C", 0.3333, 0.8333, 0.0691], ["C", 0.1667, 1.0, 0.0691], ["C", 0.3333, 0.3333, 0.0691], ["C", 0.5, 0.6667, 0.0691], ["C", 0.5, 0.1667, 0.0691], ["C", 0.6667, 0.5, 0.0691], ["C", 0.8333, 0.8333, 0.0691], ["C", 0.6667, 1.0, 0.0691], ["C", 0.8333, 0.3333, 0.0691], ["C", 0.0, 0.6667, 0.0691], ["C", 0.0, 0.1667, 0.0691], ["Si", 0.1667, 0.5, 0.1107], ["Si", 0.3333, 0.8333, 0.1107], ["Si", 0.1667, 1.0, 0.1107], ["Si", 0.3333, 0.3333, 0.1107], ["Si", 0.5, 0.6667, 0.1107], ["Si", 0.5, 0.1667, 0.1107], ["Si", 0.6667, 0.5, 0.1107], ["Si", 0.8333, 0.8333, 0.1107], ["Si", 0.6667, 1.0, 0.1107], ["Si", 0.8333, 0.3333, 0.1107], ["Si", 0.0, 0.6667, 0.1107], ["Si", 0.0, 0.1667, 0.1107], ["C", 0.1667, 0.6667, 0.1245], ["C", 0.3333, 0.0, 0.1245], ["C", 0.1667, 0.1667, 0.1245], ["C", 0.3333, 0.5, 0.1245], ["C", 0.5, 0.8333, 0.1245], ["C", 0.5, 0.3333, 0.1245], ["C", 0.6667, 0.6667, 0.1245], ["C", 0.8333, 0.0, 0.1245], ["C", 0.6667, 0.1667, 0.1245], ["C", 0.8333, 0.5, 0.1245], ["C", 0.0, 0.8333, 0.1245], ["C", 0.0, 0.3333, 0.1245], ["Si", 0.1667, 0.6667, 0.166], ["Si", 0.3333, 0.0, 0.166], ["Si", 0.1667, 0.1667, 0.166], ["Si", 0.3333, 0.5, 0.166], ["Si", 0.5, 0.8333, 0.166], ["Si", 0.5, 0.3333, 0.166], ["Si", 0.6667, 0.6667, 0.166], ["Si", 0.8333, 0.0, 0.166], ["Si", 0.6667, 0.1667, 0.166], ["Si", 0.8333, 0.5, 0.166], ["Si", 0.0, 0.8333, 0.166], ["Si", 0.0, 0.3333, 0.166], ["C", 1.0, 0.5, 0.1797], ["C", 0.1667, 0.8333, 0.1797], ["C", 0.0, 0.0, 0.1797], ["C", 0.1667, 0.3333, 0.1797], ["C", 0.3333, 0.6667, 0.1797], ["C", 0.3333, 0.1667, 0.1797], ["C", 0.5, 0.5, 0.1797], ["C", 0.6667, 0.8333, 0.1797], ["C", 0.5, 1.0, 0.1797], ["C", 0.6667, 0.3333, 0.1797], ["C", 0.8333, 0.6667, 0.1797], ["C", 0.8333, 0.1667, 0.1797], ["Si", 1.0, 0.5, 0.2214], ["Si", 0.1667, 0.8333, 0.2214], ["Si", 0.0, 0.0, 0.2214], ["Si", 0.1667, 0.3333, 0.2214], ["Si", 0.3333, 0.6667, 0.2214], ["Si", 0.3333, 0.1667, 0.2214], ["Si", 0.5, 0.5, 0.2214], ["Si", 0.6667, 0.8333, 0.2214], ["Si", 0.5, 1.0, 0.2214], ["Si", 0.6667, 0.3333, 0.2214], ["Si", 0.8333, 0.6667, 0.2214], ["Si", 0.8333, 0.1667, 0.2214], ["C", 0.1667, 0.6667, 0.2352], ["C", 0.3333, 0.0, 0.2352], ["C", 0.1667, 0.1667, 0.2352], ["C", 0.3333, 0.5, 0.2352], ["C", 0.5, 0.8333, 0.2352], ["C", 0.5, 0.3333, 0.2352], ["C", 0.6667, 0.6667, 0.2352], ["C", 0.8333, 0.0, 0.2352], ["C", 0.6667, 0.1667, 0.2352], ["C", 0.8333, 0.5, 0.2352], ["C", 0.0, 0.8333, 0.2352], ["C", 0.0, 0.3333, 0.2352], ["H", 0.1667, 0.6667, 0.2587], ["H", 0.3333, 0.0, 0.2587], ["H", 0.1667, 0.1667, 0.2587], ["H", 0.3333, 0.5, 0.2587], ["H", 0.5, 0.8333, 0.2587], ["H", 0.5, 0.3333, 0.2587], ["H", 0.6667, 0.6667, 0.2587], ["H", 0.8333, 0.0, 0.2587], ["H", 0.6667, 0.1667, 0.2587], ["H", 0.8333, 0.5, 0.2587], ["H", 0.0, 0.8333, 0.2587], ["H", 0.0, 0.3333, 0.2587], ["O", 0.8036, 0.6324, 0.9642], ["Be", 0.7686, 0.8639, 0.8324], ["Be", 0.281, 0.0476, 0.8959], ["O", 0.665, 0.8223, 0.9643], ["Be", 0.7438, 0.1483, 0.7577], ["O", 0.2472, 0.6689, 0.7531], ["O", 0.3132, 0.5033, 0.6817], ["O", 0.0289, 0.3515, 0.6892], ["O", 0.8488, 0.8343, 0.7312], ["O", 0.6903, 0.6993, 0.6842], ["Ca", 0.0207, 0.1738, 0.9313], ["O", 0.9837, 0.4816, 0.641], ["Be", 0.8376, 0.1433, 0.8125], ["O", 0.2673, 0.9767, 0.7747], ["O", 0.3079, 0.1519, 0.8179], ["O", 0.1621, 0.7237, 0.8796], ["O", 0.5223, 0.9707, 0.6388], ["O", 0.4792, 0.4834, 0.6363], ["Be", 0.9296, 0.3842, 0.6698], ["O", 0.7156, 0.6685, 0.8265], ["Be", 0.107, 0.5514, 0.882], ["O", 0.0892, 0.3735, 0.7496], ["Be", 0.0315, 0.8499, 0.7171], ["O", 0.1893, 0.5086, 0.8563], ["O", 0.0004, 0.7034, 0.8348], ["O", 0.6572, 0.7185, 0.7744], ["Be", 0.5704, 0.7906, 0.8887], ["Be", 0.7995, 0.453, 0.7931], ["O", 0.8474, 0.489, 0.9225], ["Be", 0.8995, 0.761, 0.8225], ["Be", 0.7821, 0.9709, 0.8847], ["Be", 0.1818, 0.1412, 0.6538], ["O", 0.1916, 0.8814, 0.9624], ["O", 0.7424, 0.9648, 0.8087], ["Be", 0.5526, 0.6868, 0.697], ["O", 0.3352, 0.175, 0.9656], ["O", 0.1365, 0.012, 0.7244], ["Be", 0.574, 0.5916, 0.845], ["Be", 0.8369, 0.9813, 0.7332], ["Be", 0.8197, 0.7784, 0.7629], ["O", 0.1766, 0.209, 0.6834], ["Be", 0.1832, 0.5115, 0.949], ["O", 0.6501, 0.8127, 0.637], ["Be", 0.1772, 0.0298, 0.9514], ["O", 0.1117, 0.4976, 0.9163], ["Be", 0.2126, 0.5201, 0.766], ["O", 0.8051, 0.4192, 0.8246], ["O", 0.6702, 0.3369, 0.9638], ["Be", 0.7116, 0.6196, 0.7937], ["O", 0.4851, 0.7819, 0.6854], ["O", 0.9336, 0.9132, 0.8345], ["O", 0.1565, 0.9767, 0.867], ["Be", 0.3123, 0.6507, 0.6838], ["Be", 0.5088, 0.9247, 0.7049], ["O", 0.4533, 0.6321, 0.8321], ["Be", 0.237, 0.0619, 0.7507], ["Be", 0.2723, 0.9975, 0.8079], ["O", 0.9364, 0.4646, 0.87], ["Be", 0.3374, 0.9198, 0.9454], ["Be", 0.5311, 0.5193, 0.9024], ["Be", 0.6651, 0.0832, 0.658], ["O", 0.8071, 0.1606, 0.6401], ["O", 0.5677, 0.6742, 0.9109], ["O", 0.6335, 0.34, 0.637], ["Be", 0.0211, 0.2913, 0.7206], ["Be", 0.5157, 0.6118, 0.7576], ["O", 0.1901, 0.3587, 0.6375], ["O", 0.8371, 0.1706, 0.9611], ["O", 0.1381, 0.8145, 0.6386], ["O", 0.0244, 0.8147, 0.6834], ["O", 0.0303, 0.0161, 0.9636], ["Be", 0.6933, 0.2184, 0.707], ["O", 0.4804, 0.9911, 0.9636], ["Be", 0.2951, 0.1128, 0.8508], ["Be", 0.5275, 0.3268, 0.8829], ["Ca", 0.2077, 0.2769, 0.7917], ["Be", 0.3459, 0.6262, 0.8566], ["Be", 0.7236, 0.7344, 0.6531], ["Be", 0.7357, 0.4213, 0.7483], ["Be", 0.2204, 0.7496, 0.7254], ["Be", 0.1487, 0.814, 0.8533], ["Ca", 0.4869, 0.2152, 0.7796], ["O", 0.8436, 0.7185, 0.6366], ["O", 0.7142, 0.989, 0.7507], ["Be", 0.7571, 0.4886, 0.9488], ["O", 0.8887, 0.7295, 0.786], ["Ca", 0.532, 0.9252, 0.8372], ["O", 0.4033, 0.8942, 0.7296], ["O", 0.2804, 0.8862, 0.8279], ["Ca", 0.3839, 0.3658, 0.7134], ["O", 0.1727, 0.3591, 0.9624], ["O", 0.4192, 0.7672, 0.877], ["Be", 0.9916, 0.5089, 0.9327], ["O", 0.332, 0.1899, 0.6378], ["O", 0.9613, 0.1225, 0.7214], ["O", 0.7833, 0.1676, 0.8463], ["O", 0.3517, 0.9469, 0.9118], ["O", 0.2203, 0.1102, 0.9204], ["O", 0.527, 0.3467, 0.6827], ["O", 0.491, 0.3722, 0.918], ["Be", 0.3644, 0.245, 0.9334], ["Be", 0.1569, 0.3488, 0.6741], ["O", 0.3227, 0.2308, 0.7547], ["Be", 0.6553, 0.8863, 0.78], ["O", 0.8414, 0.2282, 0.7839], ["O", 0.6279, 0.0694, 0.6913], ["Ca", 0.115, 0.7245, 0.7879], ["Be", 0.4337, 0.6566, 0.7997], ["Be", 0.9314, 0.6049, 0.7399], ["O", 0.5429, 0.483, 0.8695], ["Be", 0.6687, 0.3666, 0.6713], ["Be", 0.728, 0.6636, 0.7157], ["Be", 0.7732, 0.3102, 0.8524], ["O", 0.779, 0.5549, 0.7273], ["O", 0.6876, 0.8568, 0.862], ["O", 0.6751, 0.3113, 0.8798], ["Be", 0.0867, 0.1058, 0.7091], ["O", 0.0406, 0.0062, 0.6385], ["Ca", 0.6462, 0.1399, 0.9306], ["O", 0.6629, 0.4505, 0.7797], ["Be", 0.3928, 0.8106, 0.7579], ["O", 0.3723, 0.5313, 0.7757], ["O", 0.0695, 0.7442, 0.7349], ["O", 0.3161, 0.654, 0.9624], ["Be", 0.4805, 0.3359, 0.6504], ["O", 0.3621, 0.6648, 0.6367], ["O", 0.4802, 0.8142, 0.786], ["O", 0.7838, 0.3456, 0.6855], ["O", 0.6836, 0.9437, 0.9113], ["Be", 0.9218, 0.5451, 0.8432], ["Be", 0.3465, 0.5054, 0.648], ["O", 0.9485, 0.0799, 0.8792], ["O", 0.0292, 0.246, 0.8278], ["O", 0.5407, 0.6047, 0.7255], ["Be", 0.0035, 0.8424, 0.6513], ["Be", 0.3124, 0.8113, 0.8922], ["Be", 0.9334, 0.1774, 0.8549], ["Be", 0.8147, 0.4334, 0.8922], ["Be", 0.1061, 0.4195, 0.8291], ["Be", 0.6402, 0.8046, 0.9325], ["O", 0.1153, 0.4828, 0.7977], ["O", 0.025, 0.5101, 0.9651], ["O", 0.4003, 0.1727, 0.8752], ["O", 0.9055, 0.4859, 0.7652], ["Be", 0.5056, 0.8121, 0.65], ["O", 0.2068, 0.7029, 0.6907], ["Be", 0.0189, 0.9887, 0.8616], ["Be", 0.9803, 0.3822, 0.7747], ["Be", 0.1281, 0.7614, 0.6726], ["O", 0.6816, 0.2435, 0.7411]]}, "structure_after_r2scan": {"lattice_angstrom": [[9.228, 5.328, 0.0], [-9.228, 5.328, 0.0], [0.0, 0.0, 45.497]], "sites_fractional": [["Si", 0.9953, 0.4937, 0.606], ["Si", 0.1633, 0.8265, 0.603], ["Si", 0.0058, 0.0003, 0.6024], ["Si", 0.1656, 0.3345, 0.6019], ["Si", 0.3344, 0.6641, 0.6009], ["Si", 0.3326, 0.1669, 0.6018], ["Si", 0.4966, 0.4955, 0.6002], ["Si", 0.6653, 0.8292, 0.601], ["Si", 0.5026, 0.9946, 0.603], ["Si", 0.6628, 0.334, 0.6021], ["Si", 0.8347, 0.6718, 0.6015], ["Si", 0.8285, 0.1643, 0.6048], ["C", 0.1645, 0.6612, 0.59], ["C", 0.3334, 0.9968, 0.5908], ["C", 0.1667, 0.1677, 0.5883], ["C", 0.3318, 0.4983, 0.5872], ["C", 0.5, 0.831, 0.5874], ["C", 0.4975, 0.3306, 0.5871], ["C", 0.6648, 0.6633, 0.5878], ["C", 0.8347, 0.9989, 0.5904], ["C", 0.6646, 0.1659, 0.5893], ["C", 0.8333, 0.5012, 0.5901], ["C", 0.0025, 0.834, 0.5876], ["C", 0.9961, 0.3296, 0.59], ["Si", 0.1656, 0.665, 0.5477], ["Si", 0.3335, 0.9994, 0.5477], ["Si", 0.1664, 0.1669, 0.5469], ["Si", 0.3328, 0.4996, 0.5463], ["Si", 0.4999, 0.8331, 0.5465], ["Si", 0.4994, 0.3327, 0.5463], ["Si", 0.6662, 0.6658, 0.5465], ["Si", 0.8341, 0.0003, 0.5477], ["Si", 0.6662, 0.1665, 0.5475], ["Si", 0.8338, 0.5003, 0.5477], ["Si", 0.0006, 0.8335, 0.5467], ["Si", 0.9988, 0.3325, 0.5479], ["C", 0.1667, 0.5, 0.5333], ["C", 0.3333, 0.8333, 0.5333], ["C", 0.1667, 1.0, 0.5333], ["C", 0.3333, 0.3333, 0.5333], ["C", 0.5, 0.6667, 0.5333], ["C", 0.5, 0.1667, 0.5333], ["C", 0.6667, 0.5, 0.5333], ["C", 0.8333, 0.8333, 0.5333], ["C", 0.6667, 1.0, 0.5333], ["C", 0.8333, 0.3333, 0.5333], ["C", 0.0, 0.6667, 0.5333], ["C", 0.0, 0.1667, 0.5333], ["Si", 0.1667, 0.5, 0.4917], ["Si", 0.3333, 0.8333, 0.4917], ["Si", 0.1667, 1.0, 0.4917], ["Si", 0.3333, 0.3333, 0.4917], ["Si", 0.5, 0.6667, 0.4917], ["Si", 0.5, 0.1667, 0.4917], ["Si", 0.6667, 0.5, 0.4917], ["Si", 0.8333, 0.8333, 0.4917], ["Si", 0.6667, 1.0, 0.4917], ["Si", 0.8333, 0.3333, 0.4917], ["Si", 0.0, 0.6667, 0.4917], ["Si", 0.0, 0.1667, 0.4917], ["C", 0.1667, 0.6667, 0.4778], ["C", 0.3333, 0.0, 0.4778], ["C", 0.1667, 0.1667, 0.4778], ["C", 0.3333, 0.5, 0.4778], ["C", 0.5, 0.8333, 0.4778], ["C", 0.5, 0.3333, 0.4778], ["C", 0.6667, 0.6667, 0.4778], ["C", 0.8333, 0.0, 0.4778], ["C", 0.6667, 0.1667, 0.4778], ["C", 0.8333, 0.5, 0.4778], ["C", 0.0, 0.8333, 0.4778], ["C", 0.0, 0.3333, 0.4778], ["Si", 0.1667, 0.6667, 0.4363], ["Si", 0.3333, 0.0, 0.4363], ["Si", 0.1667, 0.1667, 0.4363], ["Si", 0.3333, 0.5, 0.4363], ["Si", 0.5, 0.8333, 0.4363], ["Si", 0.5, 0.3333, 0.4363], ["Si", 0.6667, 0.6667, 0.4363], ["Si", 0.8333, 0.0, 0.4363], ["Si", 0.6667, 0.1667, 0.4363], ["Si", 0.8333, 0.5, 0.4363], ["Si", 0.0, 0.8333, 0.4363], ["Si", 0.0, 0.3333, 0.4363], ["C", 1.0, 0.5, 0.4226], ["C", 0.1667, 0.8333, 0.4226], ["C", 0.0, 0.0, 0.4226], ["C", 0.1667, 0.3333, 0.4226], ["C", 0.3333, 0.6667, 0.4226], ["C", 0.3333, 0.1667, 0.4226], ["C", 0.5, 0.5, 0.4226], ["C", 0.6667, 0.8333, 0.4226], ["C", 0.5, 1.0, 0.4226], ["C", 0.6667, 0.3333, 0.4226], ["C", 0.8333, 0.6667, 0.4226], ["C", 0.8333, 0.1667, 0.4226], ["Si", 1.0, 0.5, 0.381], ["Si", 0.1667, 0.8333, 0.381], ["Si", 0.0, 0.0, 0.381], ["Si", 0.1667, 0.3333, 0.381], ["Si", 0.3333, 0.6667, 0.381], ["Si", 0.3333, 0.1667, 0.381], ["Si", 0.5, 0.5, 0.381], ["Si", 0.6667, 0.8333, 0.381], ["Si", 0.5, 1.0, 0.381], ["Si", 0.6667, 0.3333, 0.381], ["Si", 0.8333, 0.6667, 0.381], ["Si", 0.8333, 0.1667, 0.381], ["C", 0.1667, 0.6667, 0.3671], ["C", 0.3333, 0.0, 0.3671], ["C", 0.1667, 0.1667, 0.3671], ["C", 0.3333, 0.5, 0.3671], ["C", 0.5, 0.8333, 0.3671], ["C", 0.5, 0.3333, 0.3671], ["C", 0.6667, 0.6667, 0.3671], ["C", 0.8333, 0.0, 0.3671], ["C", 0.6667, 0.1667, 0.3671], ["C", 0.8333, 0.5, 0.3671], ["C", 0.0, 0.8333, 0.3671], ["C", 0.0, 0.3333, 0.3671], ["H", 0.1667, 0.6667, 0.3436], ["H", 0.3333, 0.0, 0.3436], ["H", 0.1667, 0.1667, 0.3436], ["H", 0.3333, 0.5, 0.3436], ["H", 0.5, 0.8333, 0.3436], ["H", 0.5, 0.3333, 0.3436], ["H", 0.6667, 0.6667, 0.3436], ["H", 0.8333, 0.0, 0.3436], ["H", 0.6667, 0.1667, 0.3436], ["H", 0.8333, 0.5, 0.3436], ["H", 0.0, 0.8333, 0.3436], ["H", 0.0, 0.3333, 0.3436], ["Si", 0.0035, 0.503, 0.0005], ["Si", 0.1689, 0.8406, 0.9991], ["Si", 0.0014, 0.0017, 0.9994], ["Si", 0.1666, 0.3359, 0.9988], ["Si", 0.3329, 0.6693, 0.9979], ["Si", 0.3346, 0.1707, 0.0014], ["Si", 0.5016, 0.5035, 0.0076], ["Si", 0.6667, 0.8348, 0.9992], ["Si", 0.4966, 0.9988, 0.9998], ["Si", 0.6701, 0.3335, 0.9998], ["Si", 0.8299, 0.6615, 0.999], ["Si", 0.835, 0.1683, 0.9973], ["C", 0.1692, 0.6728, 0.0133], ["C", 0.3341, 0.0037, 0.0146], ["C", 0.1674, 0.1703, 0.0139], ["C", 0.3334, 0.5022, 0.0134], ["C", 0.4992, 0.8334, 0.013], ["C", 0.5032, 0.3363, 0.014], ["C", 0.6685, 0.6695, 0.0144], ["C", 0.8346, 0.0018, 0.0126], ["C", 0.6663, 0.1653, 0.0127], ["C", 0.8349, 0.4994, 0.0141], ["C", 0.998, 0.8323, 0.0125], ["C", 0.0006, 0.3342, 0.0134], ["Si", 0.1674, 0.6688, 0.0547], ["Si", 0.333, 0.9999, 0.0554], ["Si", 0.1658, 0.1671, 0.0551], ["Si", 0.3326, 0.5004, 0.0557], ["Si", 0.4994, 0.8334, 0.0547], ["Si", 0.5006, 0.3333, 0.0561], ["Si", 0.6676, 0.6677, 0.056], ["Si", 0.8337, 0.0009, 0.0544], ["Si", 0.6673, 0.1662, 0.0545], ["Si", 0.8343, 0.4997, 0.0552], ["Si", 0.9997, 0.8325, 0.0545], ["Si", 0.9994, 0.3323, 0.0547], ["C", 0.1667, 0.5, 0.0691], ["C", 0.3333, 0.8333, 0.0691], ["C", 0.1667, 1.0, 0.0691], ["C", 0.3333, 0.3333, 0.0691], ["C", 0.5, 0.6667, 0.0691], ["C", 0.5, 0.1667, 0.0691], ["C", 0.6667, 0.5, 0.0691], ["C", 0.8333, 0.8333, 0.0691], ["C", 0.6667, 1.0, 0.0691], ["C", 0.8333, 0.3333, 0.0691], ["C", 0.0, 0.6667, 0.0691], ["C", 0.0, 0.1667, 0.0691], ["Si", 0.1667, 0.5, 0.1107], ["Si", 0.3333, 0.8333, 0.1107], ["Si", 0.1667, 1.0, 0.1107], ["Si", 0.3333, 0.3333, 0.1107], ["Si", 0.5, 0.6667, 0.1107], ["Si", 0.5, 0.1667, 0.1107], ["Si", 0.6667, 0.5, 0.1107], ["Si", 0.8333, 0.8333, 0.1107], ["Si", 0.6667, 1.0, 0.1107], ["Si", 0.8333, 0.3333, 0.1107], ["Si", 0.0, 0.6667, 0.1107], ["Si", 0.0, 0.1667, 0.1107], ["C", 0.1667, 0.6667, 0.1245], ["C", 0.3333, 0.0, 0.1245], ["C", 0.1667, 0.1667, 0.1245], ["C", 0.3333, 0.5, 0.1245], ["C", 0.5, 0.8333, 0.1245], ["C", 0.5, 0.3333, 0.1245], ["C", 0.6667, 0.6667, 0.1245], ["C", 0.8333, 0.0, 0.1245], ["C", 0.6667, 0.1667, 0.1245], ["C", 0.8333, 0.5, 0.1245], ["C", 0.0, 0.8333, 0.1245], ["C", 0.0, 0.3333, 0.1245], ["Si", 0.1667, 0.6667, 0.166], ["Si", 0.3333, 0.0, 0.166], ["Si", 0.1667, 0.1667, 0.166], ["Si", 0.3333, 0.5, 0.166], ["Si", 0.5, 0.8333, 0.166], ["Si", 0.5, 0.3333, 0.166], ["Si", 0.6667, 0.6667, 0.166], ["Si", 0.8333, 0.0, 0.166], ["Si", 0.6667, 0.1667, 0.166], ["Si", 0.8333, 0.5, 0.166], ["Si", 0.0, 0.8333, 0.166], ["Si", 0.0, 0.3333, 0.166], ["C", 1.0, 0.5, 0.1797], ["C", 0.1667, 0.8333, 0.1797], ["C", 0.0, 0.0, 0.1797], ["C", 0.1667, 0.3333, 0.1797], ["C", 0.3333, 0.6667, 0.1797], ["C", 0.3333, 0.1667, 0.1797], ["C", 0.5, 0.5, 0.1797], ["C", 0.6667, 0.8333, 0.1797], ["C", 0.5, 1.0, 0.1797], ["C", 0.6667, 0.3333, 0.1797], ["C", 0.8333, 0.6667, 0.1797], ["C", 0.8333, 0.1667, 0.1797], ["Si", 1.0, 0.5, 0.2214], ["Si", 0.1667, 0.8333, 0.2214], ["Si", 0.0, 0.0, 0.2214], ["Si", 0.1667, 0.3333, 0.2214], ["Si", 0.3333, 0.6667, 0.2214], ["Si", 0.3333, 0.1667, 0.2214], ["Si", 0.5, 0.5, 0.2214], ["Si", 0.6667, 0.8333, 0.2214], ["Si", 0.5, 1.0, 0.2214], ["Si", 0.6667, 0.3333, 0.2214], ["Si", 0.8333, 0.6667, 0.2214], ["Si", 0.8333, 0.1667, 0.2214], ["C", 0.1667, 0.6667, 0.2352], ["C", 0.3333, 0.0, 0.2352], ["C", 0.1667, 0.1667, 0.2352], ["C", 0.3333, 0.5, 0.2352], ["C", 0.5, 0.8333, 0.2352], ["C", 0.5, 0.3333, 0.2352], ["C", 0.6667, 0.6667, 0.2352], ["C", 0.8333, 0.0, 0.2352], ["C", 0.6667, 0.1667, 0.2352], ["C", 0.8333, 0.5, 0.2352], ["C", 0.0, 0.8333, 0.2352], ["C", 0.0, 0.3333, 0.2352], ["H", 0.1667, 0.6667, 0.2587], ["H", 0.3333, 0.0, 0.2587], ["H", 0.1667, 0.1667, 0.2587], ["H", 0.3333, 0.5, 0.2587], ["H", 0.5, 0.8333, 0.2587], ["H", 0.5, 0.3333, 0.2587], ["H", 0.6667, 0.6667, 0.2587], ["H", 0.8333, 0.0, 0.2587], ["H", 0.6667, 0.1667, 0.2587], ["H", 0.8333, 0.5, 0.2587], ["H", 0.0, 0.8333, 0.2587], ["H", 0.0, 0.3333, 0.2587], ["O", 0.8027, 0.6307, 0.9644], ["Be", 0.7633, 0.8548, 0.8327], ["Be", 0.2745, 0.0407, 0.8963], ["O", 0.6644, 0.8216, 0.9647], ["Be", 0.7389, 0.1404, 0.7576], ["O", 0.2429, 0.6594, 0.753], ["O", 0.3133, 0.4991, 0.6817], ["O", 0.0274, 0.3458, 0.6892], ["O", 0.8415, 0.8265, 0.7317], ["O", 0.6858, 0.6919, 0.6842], ["Ca", 0.0196, 0.1723, 0.932], ["O", 0.9841, 0.4803, 0.6413], ["Be", 0.8327, 0.1349, 0.8127], ["O", 0.2605, 0.9657, 0.7751], ["O", 0.3009, 0.1416, 0.8183], ["O", 0.1553, 0.7133, 0.8801], ["O", 0.5211, 0.9681, 0.6389], ["O", 0.479, 0.4807, 0.6366], ["Be", 0.9288, 0.3796, 0.6695], ["O", 0.7099, 0.658, 0.8268], ["Be", 0.1016, 0.5413, 0.8824], ["O", 0.0835, 0.363, 0.7499], ["Be", 0.0338, 0.8422, 0.7167], ["O", 0.1834, 0.4983, 0.8565], ["O", 0.9948, 0.6927, 0.8351], ["O", 0.6514, 0.7085, 0.7748], ["Be", 0.5642, 0.7831, 0.8894], ["Be", 0.7939, 0.4421, 0.7935], ["O", 0.8466, 0.4868, 0.9226], ["Be", 0.8938, 0.7503, 0.8229], ["Be", 0.776, 0.9627, 0.8849], ["Be", 0.1811, 0.1382, 0.6538], ["O", 0.189, 0.8789, 0.9628], ["O", 0.7377, 0.9558, 0.8089], ["Be", 0.5472, 0.6787, 0.6969], ["O", 0.3325, 0.1715, 0.9658], ["O", 0.1317, 0.0038, 0.7247], ["Be", 0.5689, 0.5845, 0.8453], ["Be", 0.8302, 0.9725, 0.7331], ["Be", 0.8137, 0.7684, 0.763], ["O", 0.1743, 0.2034, 0.6838], ["Be", 0.1821, 0.5074, 0.9494], ["O", 0.6495, 0.8104, 0.6374], ["Be", 0.1734, 0.0257, 0.9519], ["O", 0.1075, 0.488, 0.9166], ["Be", 0.2078, 0.5104, 0.766], ["O", 0.7988, 0.4087, 0.8251], ["O", 0.67, 0.3356, 0.9641], ["Be", 0.7063, 0.6099, 0.794], ["O", 0.4839, 0.778, 0.6855], ["O", 0.9274, 0.9018, 0.8349], ["O", 0.1498, 0.9665, 0.8677], ["Be", 0.3114, 0.6471, 0.6824], ["Be", 0.5054, 0.9195, 0.7047], ["O", 0.4484, 0.626, 0.8323], ["Be", 0.2339, 0.0527, 0.7507], ["Be", 0.2658, 0.9875, 0.8082], ["O", 0.9302, 0.4534, 0.8705], ["Be", 0.3341, 0.9164, 0.9458], ["Be", 0.5252, 0.5136, 0.903], ["Be", 0.6636, 0.0798, 0.6579], ["O", 0.8064, 0.1588, 0.6404], ["O", 0.5631, 0.6685, 0.9118], ["O", 0.6331, 0.3377, 0.6372], ["Be", 0.0166, 0.2826, 0.7205], ["Be", 0.5104, 0.6027, 0.7578], ["O", 0.1891, 0.3551, 0.6378], ["O", 0.8372, 0.1694, 0.9615], ["O", 0.1371, 0.8117, 0.6386], ["O", 0.0218, 0.8071, 0.6833], ["O", 0.028, 0.0144, 0.9639], ["Be", 0.6906, 0.2143, 0.7068], ["O", 0.4779, 0.9889, 0.9638], ["Be", 0.2888, 0.1017, 0.8512], ["Be", 0.521, 0.3209, 0.8834], ["Ca", 0.2007, 0.2654, 0.7915], ["Be", 0.3401, 0.617, 0.857], ["Be", 0.7212, 0.7295, 0.6531], ["Be", 0.7302, 0.4137, 0.7485], ["Be", 0.2168, 0.7399, 0.725], ["Be", 0.142, 0.8041, 0.854], ["Ca", 0.4806, 0.2052, 0.7809], ["O", 0.8424, 0.7153, 0.6369], ["O", 0.7092, 0.9812, 0.751], ["Be", 0.7581, 0.4875, 0.9493], ["O", 0.8837, 0.7203, 0.7861], ["Ca", 0.5252, 0.9123, 0.8369], ["O", 0.3991, 0.8861, 0.7295], ["O", 0.2761, 0.8791, 0.8288], ["Ca", 0.3813, 0.3578, 0.7136], ["O", 0.1721, 0.3559, 0.9629], ["O", 0.4127, 0.7582, 0.8775], ["Be", 0.9901, 0.5045, 0.933], ["O", 0.3319, 0.1876, 0.6382], ["O", 0.9564, 0.1137, 0.7214], ["O", 0.7756, 0.1571, 0.8469], ["O", 0.3446, 0.9393, 0.9119], ["O", 0.2151, 0.1053, 0.9207], ["O", 0.5262, 0.342, 0.6829], ["O", 0.4853, 0.3672, 0.9187], ["Be", 0.3585, 0.24, 0.9339], ["Be", 0.156, 0.3443, 0.6741], ["O", 0.3195, 0.2213, 0.7551], ["Be", 0.6508, 0.8775, 0.78], ["O", 0.8344, 0.2198, 0.7842], ["O", 0.6256, 0.0648, 0.6913], ["Ca", 0.1106, 0.7146, 0.7882], ["Be", 0.4277, 0.6472, 0.7997], ["Be", 0.9271, 0.5971, 0.7401], ["O", 0.5358, 0.477, 0.8701], ["Be", 0.6687, 0.364, 0.6711], ["Be", 0.7263, 0.6593, 0.7156], ["Be", 0.7667, 0.3006, 0.8532], ["O", 0.7746, 0.5493, 0.7279], ["O", 0.681, 0.8465, 0.8623], ["O", 0.669, 0.3045, 0.8806], ["Be", 0.0818, 0.097, 0.709], ["O", 0.0399, 0.0033, 0.6388], ["Ca", 0.647, 0.1389, 0.9322], ["O", 0.6576, 0.4406, 0.7801], ["Be", 0.3883, 0.8018, 0.7576], ["O", 0.3668, 0.5211, 0.776], ["O", 0.0664, 0.7353, 0.7349], ["O", 0.3145, 0.6509, 0.9627], ["Be", 0.481, 0.3332, 0.6503], ["O", 0.3607, 0.6617, 0.6372], ["O", 0.4751, 0.8052, 0.786], ["O", 0.783, 0.3421, 0.6856], ["O", 0.6772, 0.9375, 0.9114], ["Be", 0.9161, 0.5343, 0.8435], ["Be", 0.3455, 0.5012, 0.6478], ["O", 0.9423, 0.0706, 0.8793], ["O", 0.0207, 0.2354, 0.8277], ["O", 0.5342, 0.5978, 0.7257], ["Be", 0.0027, 0.8386, 0.6512], ["Be", 0.3055, 0.8027, 0.8926], ["Be", 0.9269, 0.1684, 0.8552], ["Be", 0.8093, 0.4269, 0.8926], ["Be", 0.1006, 0.4095, 0.8292], ["Be", 0.6359, 0.8005, 0.9331], ["O", 0.1103, 0.4742, 0.7979], ["O", 0.0241, 0.5088, 0.9653], ["O", 0.3931, 0.1671, 0.8756], ["O", 0.9012, 0.4783, 0.7656], ["Be", 0.5054, 0.8098, 0.6501], ["O", 0.2044, 0.6962, 0.6902], ["Be", 0.0127, 0.9794, 0.8619], ["Be", 0.9749, 0.3734, 0.7748], ["Be", 0.1239, 0.7526, 0.6718], ["O", 0.6788, 0.2375, 0.7409]]}, "definitions": "The barrier for holes is the channel's valence edge less the insulator's, and that for electrons is the insulator's conduction edge less the channel's. By our own rule, the glass's valence edge passes over one filled level for every 20 anions, which in oxides usually puts it 0.2 to 0.7 eV under the highest, and with nitrogen can put it further. Its conduction edge passes over up to as many empty levels that are spread over fewer than ten atoms.", "run_times": ["r²SCAN and HSE06 on the channel's crystal (8 atoms): 8 s on 16 vCPUs (Intel Xeon).", "melt, quench and vibrations of the glass with PET-MAD, 6 runs (146 atoms): 3,150 to 4,422 s each on 4 vCPUs (AMD EPYC).", "r²SCAN relaxation of the glass in the DFT code, 6 runs (146 atoms): 110 to 325 s each on 16 vCPUs (Intel Xeon).", "levels of the glass in the DFT code, once with HSE06 and twice with dielectric-dependent PBE0, 6 runs (146 atoms): 280 to 797 s each on 16 vCPUs (Intel Xeon).", "melt and quench of the insulator on the channel with PET-MAD, 10 runs (318 atoms): 688 to 2,479 s each on 16 vCPUs (AMD EPYC, Intel Xeon).", "r²SCAN relaxation of the stack in the DFT code, 10 runs (414 atoms): 169 to 435 s each on 16 vCPUs (Intel Xeon)."]}